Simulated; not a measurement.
{"formula": "PtI3", "space_group": "C2/c", "property": "band gap", "method": {"name": "HSE06, without phonons or spin–orbit coupling, but for the values that name the coupling", "program": "dft", "known_error": "In our tests on nine compounds of Pd, Pt or Ir without moments, none an oxide, fluoride or chloride, HSE06 missed the measured gap by 0.3 eV on average, either way."}, "notes": ["The change that spin–orbit coupling makes to the gap is from HSE06 made self-consistent with it.", "Coordinates of k are in the reciprocal axes of the conventional cell."], "caution": "The crystal's structure or ground state is in some doubt; see the notes after the results.", "values": {"band_gap_eV": 1.0, "gap_type": "direct", "valence_top_at": "zone-boundary point k = (0, 1, 0)", "conduction_bottom_at": "zone-boundary point k = (0, 1, 0)", "least_direct_gap_eV": 1.0, "band_gap_with_spin_orbit_eV": 0.82, "gap_type_with_spin_orbit": "indirect", "least_direct_gap_with_spin_orbit_eV": 0.95}, "structure": {"cell": {"a": 6.737, "b": 12.034, "c": 13.333, "beta": 100.94}, "sites": [["Pt", "4c", 0.25, 0.25, 0], ["Pt", "4e", 0, 0.595, 0.25], ["I", "8f", 0.1075, 0.246, 0.6208], ["I", "8f", 0.1314, 0.4348, 0.1382], ["I", "8f", 0.1443, 0.0992, 0.1229]], "relaxed_in": "r²SCAN+rVV10", "starting_structure": "a calculated one from the Materials Project"}, "ground_state": {"method": "r²SCAN+rVV10", "program": "dft", "energy_above_hull_meV_per_atom": 0, "band_gap_eV": 0.46, "band_gap_with_spin_orbit_eV": 0.41, "magnetic_order": "none"}, "notes_on_the_results": {"notes": ["The coupling changes the ground state's gap by at most a third, and on average narrows its direct gaps by under a third of the least one, so the bands are taken not to be inverted by it.", "The remaining notes are on the crystal's structure and ground state.", "The ground state's band edges weren't searched for again with spin–orbit coupling, so its gap with that may be too wide."]}, "run_times": {"this_property": ["HSE06 single point with band energies, 3 runs (16 atoms): from 25 s (24 k-points, bands at 1 k-point) to 42 s (24 k-points, bands at 8 k-points) on 32 vCPUs (AMD EPYC), summing to 1.8 min.", "HSE06 single point with band energies (16 atoms, 9 k-points, bands at 10 k-points): 38 s on 16 vCPUs (AMD EPYC).", "HSE06+SOC single point (16 atoms, 24 k-points): 2.8 min on 32 vCPUs (AMD EPYC).", "Together these used 2.6 vCPU-hours."]}}